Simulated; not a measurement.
{"material": "amorphous HfO₂", "defect": "interstitial Cl", "method": "These results are calculated by density functional theory, in the hybrid HSE06 unless a key names another functional. The film is modelled by 6 periodic cells, with no surface, which were chosen from 12 for a low energy and a wide gap. First the learned potential PET-MAD-S 1.6 quenched them from the melt at about 70 K/ps, with springs to keep hot anions from pairing. r²SCAN then aged each by keeping whichever of over 100 local disturbances lowered it, and r²SCAN+rVV10 relaxed it to zero stress. Plain r²SCAN then relaxed its atoms once more. Each site is a random hollow of a cell. The film only relaxes about the defect, and isn't melted or annealed with it, so an impurity that was there during growth may be bonded otherwise. The search can move the defect by a bond or more, and to another place at each charge. Our plane-wave PAW DFT code relaxed each charge at fixed volume and spin, first in r²SCAN (500 eV) from distorted starts and from the neighbouring charges' structures, and then in HSE06 (450 eV) from the best of those, at Γ. Spin–orbit coupling and zero-point motion are left out. Charged cells have Kumagai and Oba's correction, and vertical levels that of Gake et al., both in our own code, with the film's dielectric constants from perturbation theory in r²SCAN, at Γ in one to three of its cells.", "known_error": "In our tests, mostly on vacancies, H and main-group guests in oxides and nitrides, a site's thermodynamic level in HSE06 moved by 0.05 eV in VASP at the same structures (root mean square), by 0.2 in a cell four times as large, and by 0.2 with 60% more starts, which moved a mean of six sites by 0.1. Most hardly moved, and a few by 1 eV or more. Those starts moved HSE06's vertical levels by 0.4 eV, and formation energies in both HSE06 and r²SCAN by 0.2, apart from two sites in Si₃N₄. Where we compared them, HSE06's gaps of such cells lay from about 1.5 eV under measured ones (SiO₂ and AlN) to about 1 over (Nb₂O₅), so whether a level near an edge is in a real film's gap isn't settled.", "check_against_measurements": "In HSE06, eleven vertical levels in amorphous oxides were 0.9 eV from measured absorption, photoemission and detrapping energies (root mean square), which misses our bar of 0.6, though an absorption also has the attraction that these leave out. The error in a change was 1.2 eV, against 2.1 for predicting none. HSE06's thermodynamic levels in two silicate glasses failed against redox potentials in melts: under 80% of pairs were in order, and changes were worse than predicting none. A melt compensates each charge and these cells don't, and the errors follow the defect's charge, by about 1 eV for each unit.", "definitions": "A level is the Fermi level at which two relaxed charges are equal in energy, whatever barrier lies between them. A vertical level keeps the atoms of its first charge, and has no attraction between electron and hole. Each method's edges are its own highest filled and lowest empty levels of the same cell with nothing added. They can be tail states, and they and the film's own traps can lie on the miscoordinated atoms that a fast quench leaves. U is the level at which a charge gains an electron less that at which it loses one. It is given only at sites where every carrier is on or beside the defect, so its mean needn't be the difference of the mean levels. A carrier counts as spread if under about half of it lies in a sphere of 15 atoms' volume. So small a cell can't hold a shallow, hydrogen-like state. A state with no unpaired electron is spin-restricted. Each method has its own state of each charge, which is the lowest that it found, except that one with a spread carrier has to be 0.7 eV lower to count, and one with a carrier trapped elsewhere 0.5 eV. Charges that weren't tried can be lower, as the film itself can trap further carriers. A bond is any contact within 0.45 Å of the covalent radii's sum that no third atom bridges at over 80°. Formation energies have the Fermi level at the method's own valence edge, and exchange atoms with Cl₂ molecules. They leave out what the glass itself gained, where undoing the defect shows a gain. An atom's spin or share is that in its Voronoi cell.", "charges_tried": ["+1", "0", "−1"], "site": "3 of 6", "place_angstrom": [6.78, 8.92, 4.72], "the_host_cells_atoms_by_number_of_bonds_in_r2scan": {"Hf": {"5": 1, "6": 13, "7": 21, "8": 1}, "O": {"2": 1, "3": 49, "4": 21, "5": 1}}, "structure_before_relaxing_made_from_the_r2scan_host": {"lattice_angstrom": [[10.938, -0.028, -0.03], [-0.025, 11.198, -0.152], [-0.032, -0.155, 10.97]], "positions_angstrom": {"Hf1": [6.68, 6.66, 3.52], "Hf2": [5.98, 1.16, 1.39], "Hf3": [10.53, 9.28, 6.73], "Hf4": [8.79, 0.35, 9.76], "Hf5": [5.12, 8.15, 1.07], "Hf6": [5.06, 5.29, 9.14], "Hf7": [2.03, 9.23, 1.51], "Hf8": [10.78, 1.2, 7.3], "Hf9": [0.88, 11.02, 4.26], "Hf10": [2.1, 4.07, 8.31], "Hf11": [7.64, 8.37, 9.2], "Hf12": [6.44, 10.15, 6.79], "Hf13": [2.28, 2.23, 1.56], "Hf14": [10.41, 8.07, 0.11], "Hf15": [1.04, 5.84, 5.53], "Hf16": [5.57, 2.1, 8.78], "Hf17": [10.15, 6.3, 8.27], "Hf18": [4.31, 5.18, 5.21], "Hf19": [4.87, 4.41, 1.29], "Hf20": [6.79, 6.37, 6.71], "Hf21": [10.22, 4.42, 2.96], "Hf22": [9.7, 7.99, 3.35], "Hf23": [2.2, 5.89, 10.92], "Hf24": [1.15, -0.02, 10.28], "Hf25": [4.48, 10.11, 9.85], "Hf26": [7.17, 3.62, 3.73], "Hf27": [3.73, 8.35, 4.34], "Hf28": [1.99, 2.65, 5.27], "Hf29": [8.8, 1.16, 4.87], "Hf30": [8.14, 5.59, 0.51], "Hf31": [3.17, 10.43, 6.83], "Hf32": [6.45, 10.24, 3.34], "Hf33": [9.12, 10.87, 1.59], "Hf34": [5.0, 1.33, 5.14], "Hf35": [8.44, 3.49, 8.12], "Hf36": [10.64, 3.07, 10.77], "O37": [4.13, 3.11, 4.81], "O38": [10.12, 0.3, 3.44], "O39": [2.72, 10.81, 8.86], "O40": [5.93, 8.7, 10.24], "O41": [3.45, 8.84, 10.97], "O42": [2.77, 8.72, 6.07], "O43": [6.44, 3.84, 8.11], "O44": [6.55, 6.6, 8.76], "O45": [6.88, 2.2, 5.1], "O46": [9.47, 10.98, 6.2], "O47": [2.85, 4.48, 1.15], "O48": [9.28, 4.02, 1.08], "O49": [10.67, 6.25, 3.95], "O50": [9.57, 6.83, 1.56], "O51": [7.49, 10.39, 8.51], "O52": [5.23, 0.78, 10.31], "O53": [7.72, 0.53, 11.42], "O54": [2.3, 9.81, 3.5], "O55": [0.19, 7.32, 6.65], "O56": [2.79, 6.46, 4.64], "O57": [10.61, 10.83, 8.56], "O58": [3.47, 7.97, 2.3], "O59": [5.57, 10.28, 1.34], "O60": [8.95, 9.64, -0.3], "O61": [5.37, 0.91, 7.2], "O62": [8.14, 7.46, 4.57], "O63": [7.1, 8.33, 7.02], "O64": [10.7, 9.17, 4.68], "O65": [1.09, 4.36, 10.06], "O66": [9.1, 3.02, 3.86], "O67": [0.47, 6.8, 9.77], "O68": [8.19, 9.33, 2.62], "O69": [4.89, 10.07, 5.2], "O70": [5.29, 7.09, 5.11], "O71": [1.27, 7.32, 1.15], "O72": [0.41, 4.92, 7.39], "O73": [1.51, 1.97, 10.61], "O74": [8.54, 5.43, 7.22], "O75": [4.37, 6.29, 0.14], "O76": [7.69, 0.67, 2.88], "O77": [10.01, 2.09, 9.04], "O78": [4.01, 3.38, 8.98], "O79": [9.32, 4.5, 9.63], "O80": [0.77, 4.07, 4.46], "O81": [5.13, 5.16, 3.13], "O82": [9.46, 8.28, 8.15], "O83": [4.26, 2.41, 1.27], "O84": [7.54, 1.86, 9.11], "O85": [6.68, 6.8, 1.4], "O86": [0.9, 9.48, -0.3], "O87": [7.26, 10.9, 5.1], "O88": [6.61, 5.03, 5.09], "O89": [9.15, 2.34, 6.62], "O90": [2.61, 4.49, 6.27], "O91": [5.66, 8.41, 3.12], "O92": [1.95, 1.58, 3.46], "O93": [3.05, 0.81, 5.67], "O94": [2.23, 11.33, 0.97], "O95": [5.2, 0.71, 3.31], "O96": [0.23, 1.56, 5.35], "O97": [3.02, 5.78, 8.99], "O98": [1.09, 10.68, 6.47], "O99": [4.92, 5.58, 7.08], "O100": [10.31, 0.84, 0.31], "O101": [0.56, 3.38, 1.78], "O102": [10.72, 9.29, 1.93], "O103": [6.3, 4.62, -0.23], "O104": [8.11, 5.24, 2.87], "O105": [4.79, 9.66, 7.92], "O106": [6.48, 3.09, 1.97], "O107": [8.74, 6.89, 10.13], "O108": [1.59, 2.31, 7.4], "Cl109": [6.78, 8.92, 4.72]}}, "gap_in_hse06_ev": 5.76, "gap_in_r2scan_ev": 4.62, "levels": [{"charges": "+1/0", "above_valence_edge_in_hse06_ev": 1.58, "below_conduction_edge_in_hse06_ev": 4.18, "above_valence_edge_in_r2scan_ev": 0.6, "notes_on_hse06": ["Here a carrier lies mainly on the film's atoms beyond the defect's first neighbours at charge 0, in a trap that the film has anyway or that the defect made."]}, {"charges": "0/−1", "above_valence_edge_in_hse06_ev": 1.18, "below_conduction_edge_in_hse06_ev": 4.58, "above_valence_edge_in_r2scan_ev": 0.49, "notes_on_hse06": ["Here a carrier lies mainly on the film's atoms beyond the defect's first neighbours at charge 0, in a trap that the film has anyway or that the defect made."]}, {"charges": "+1/−1", "above_valence_edge_in_hse06_ev": 1.38, "below_conduction_edge_in_hse06_ev": 4.38, "above_valence_edge_in_r2scan_ev": 0.55}], "vertical_levels": [{"from_charge": "+1", "to_charge": "0", "above_valence_edge_in_hse06_ev": 5.19, "below_conduction_edge_in_hse06_ev": 0.57}], "states_in_hse06": [{"charge": "+1", "unpaired_electrons": 0, "carriers": "on or beside the defect", "lowest_of_the_charges_tried_at_fermi_levels": "below 1.38 eV", "formation_energy_in_hse06_ev": 0.68, "formation_energy_in_r2scan_ev": 1.18, "correction_included_in_hse06_ev": 0.24, "bonds_of_the_added_Cl": "O at 1.66, Hf at 2.60, Hf at 2.60, Hf at 3.09 Å", "new_bonds_between_anions": ["O62–Cl109 at 1.66 Å"], "other_minima": [{"uncorrected_energy_over_this_in_hse06_ev": -0.34, "unpaired_electrons": 0, "carriers": "some trapped elsewhere in the film"}], "unpaired_electrons_tried_in_either_method": [0, 2], "starts": {"HSE06": 2, "r²SCAN": 20}, "largest_force_ev_per_angstrom": 0.012, "relaxed_positions_of_atoms_that_moved_over_0.15_angstrom": {"Hf6": [4.91, 5.2, 9.18], "Hf12": [6.32, 10.06, 6.86], "Hf14": [10.51, 8.13, 0.0], "Hf20": [6.73, 6.15, 6.94], "Hf22": [9.88, 8.02, 3.17], "Hf30": [8.32, 5.68, 0.44], "O44": [6.58, 6.35, 9.07], "O61": [5.29, 0.82, 7.3], "O62": [8.25, 7.45, 4.71], "O63": [6.8, 8.12, 7.3], "O68": [8.27, 9.22, 2.49], "O78": [3.89, 3.34, 8.62], "O79": [9.16, 4.4, 9.76], "O82": [9.38, 8.3, 7.99], "O83": [4.23, 2.35, 1.42], "O85": [6.64, 6.51, 1.32], "O87": [7.13, 11.13, 5.24], "O91": [5.8, 8.33, 3.03], "O103": [5.7, 3.94, -0.49], "O104": [8.23, 5.35, 3.13], "O107": [8.89, 6.91, 10.02], "Cl109": [7.92, 9.03, 5.09]}}, {"charge": "0", "unpaired_electrons": 1, "carriers": "some trapped elsewhere in the film", "formation_energy_in_hse06_ev": 2.25, "formation_energy_in_r2scan_ev": 1.79, "bonds_of_the_added_Cl": "Hf at 2.60, Hf at 2.64, Hf at 2.82, Hf at 3.13 Å", "atoms_with_most_spin": [{"atom": "O85", "spin": 0.6, "from_the_added_atom_angstrom": 4.7, "bonds": "Hf at 2.10, Hf at 2.16, Hf at 2.40 Å"}, {"atom": "O104", "spin": 0.34, "from_the_added_atom_angstrom": 4.4, "bonds": "Hf at 2.09, Hf at 2.18, Hf at 2.23 Å"}], "other_minima": [{"uncorrected_energy_over_this_in_hse06_ev": 0.71, "unpaired_electrons": 1, "carriers": "on or beside the defect"}], "unpaired_electrons_tried_in_either_method": [1], "starts": {"HSE06": 3, "r²SCAN": 20}, "largest_force_ev_per_angstrom": 0.029, "relaxed_positions_of_atoms_that_moved_over_0.15_angstrom": {"Hf1": [6.56, 6.44, 3.56], "Hf5": [5.22, 8.2, 0.93], "Hf6": [4.92, 5.19, 9.18], "Hf10": [1.96, 4.01, 8.35], "Hf14": [10.57, 8.14, 0.0], "Hf17": [10.24, 6.42, 8.2], "Hf20": [6.78, 6.18, 6.97], "Hf22": [9.94, 8.07, 3.17], "Hf25": [4.36, 10.22, 9.77], "Hf30": [8.33, 5.77, 0.36], "O37": [4.14, 3.06, 4.96], "O39": [2.63, 10.92, 8.81], "O40": [5.83, 8.89, 10.07], "O44": [6.63, 6.33, 9.08], "O48": [9.26, 4.18, 1.23], "O58": [3.6, 8.06, 2.29], "O62": [8.29, 5.35, 3.39], "O63": [6.79, 8.17, 7.35], "O65": [0.93, 4.42, 10.12], "O67": [0.63, 6.91, 9.66], "O68": [8.35, 9.31, 2.74], "O69": [4.95, 9.9, 5.1], "O78": [3.89, 3.32, 8.58], "O79": [9.11, 4.37, 9.8], "O81": [5.09, 5.03, 3.29], "O82": [9.36, 8.33, 8.0], "O83": [4.26, 2.37, 1.47], "O85": [7.19, 7.59, 0.56], "O88": [6.55, 4.99, 5.26], "O91": [5.94, 8.22, 2.94], "O99": [4.83, 5.7, 7.19], "O103": [5.65, 3.89, -0.51], "O104": [6.56, 5.82, 1.47], "O105": [4.64, 9.67, 7.87], "O107": [9.05, 6.91, 9.93], "Cl109": [8.26, 7.72, 5.12]}}, {"charge": "−1", "unpaired_electrons": 0, "lowest_of_the_charges_tried_at_fermi_levels": "above 1.38 eV", "formation_energy_in_hse06_ev": 3.43, "formation_energy_in_r2scan_ev": 2.28, "correction_included_in_hse06_ev": -0.08, "bonds_of_the_added_Cl": "Hf at 2.61, Hf at 2.69, Hf at 2.82, Hf at 3.13 Å", "unpaired_electrons_tried_in_either_method": [0], "starts": {"HSE06": 1, "r²SCAN": 12}, "largest_force_ev_per_angstrom": 0.014, "relaxed_positions_of_atoms_that_moved_over_0.15_angstrom": {"Hf1": [6.54, 6.39, 3.53], "Hf5": [5.34, 8.17, 0.87], "Hf6": [4.94, 5.17, 9.18], "Hf7": [2.19, 9.3, 1.48], "Hf10": [1.96, 3.99, 8.38], "Hf11": [7.63, 8.32, 9.41], "Hf12": [6.36, 10.03, 6.88], "Hf14": [10.59, 8.15, 0.01], "Hf17": [10.27, 6.44, 8.21], "Hf20": [6.8, 6.18, 6.98], "Hf22": [9.95, 8.07, 3.17], "Hf25": [4.31, 10.21, 9.78], "Hf30": [8.24, 5.84, 0.35], "Hf36": [10.51, 3.12, 10.9], "O37": [4.14, 3.04, 5.0], "O39": [2.6, 10.94, 8.8], "O40": [5.79, 8.93, 9.99], "O44": [6.66, 6.28, 9.08], "O48": [9.26, 4.26, 1.25], "O49": [10.81, 6.31, 3.89], "O58": [3.68, 8.08, 2.31], "O59": [5.71, 10.23, 1.42], "O62": [8.32, 5.34, 3.48], "O63": [6.78, 8.15, 7.36], "O64": [10.83, 9.2, 4.6], "O65": [0.91, 4.45, 10.14], "O67": [0.69, 6.95, 9.66], "O68": [8.39, 9.34, 2.75], "O69": [4.97, 9.85, 5.08], "O74": [8.64, 5.4, 7.33], "O78": [3.89, 3.3, 8.58], "O79": [9.04, 4.35, 9.83], "O81": [5.03, 4.98, 3.34], "O82": [9.38, 8.33, 8.0], "O83": [4.27, 2.35, 1.48], "O85": [7.25, 7.7, 0.34], "O86": [1.02, 9.58, -0.33], "O88": [6.53, 4.98, 5.28], "O91": [6.09, 8.18, 2.86], "O97": [2.95, 5.65, 9.06], "O99": [4.84, 5.72, 7.2], "O102": [10.85, 9.35, 1.87], "O103": [5.66, 3.85, -0.51], "O104": [6.56, 5.69, 1.56], "O105": [4.61, 9.68, 7.86], "O106": [6.55, 3.01, 2.09], "O107": [9.12, 6.9, 9.91], "Cl109": [8.25, 7.73, 5.12]}}]}